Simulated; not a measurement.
{"formula": "K3Ac2CdO6", "space_group": "C2/m", "property": "relaxed structure and formation energy", "method": {"name": "r²SCAN", "program": "our DFT code", "known_error": "On oxides and halides in our tests, it missed measured formation enthalpies by 0.07 eV per atom and volumes by 1% on average."}, "notes": ["A learned potential took the relaxation's first steps, and DFT finished it. No distortion of lower symmetry was looked for, except any that an order of spins or orbitals brings, so the crystal may be unstable against one.", "The values with spin–orbit coupling rest on a further run, with no atom moved and the spins started along c. All the others leave it out. In our tests on six compounds, our DFT code and VASP differed by 0.01 eV per atom on average in the coupling's effect on the formation energy.", "The hull is built from a list of measured and predicted phases of these elements, in the same method. Most of those were relaxed by a learned potential and then loosely by DFT, which in a few left the potential's cell as it was.", "The states at the Fermi level are averaged over about 0.1 eV.", "A label such as K1 counts that element's sites, in the structure's order.", "The formation energy is relative to bcc K, hcp Cd, fcc Ac and O₂ molecules.", "Our list of phases has no other structure of this formula, so none was compared.", "Actinium has no stable isotope, so this crystal is radioactive.", "r²SCAN can give a metal moments that are too large, or that the real one lacks, and can choose the wrong order."], "caution": "Some of these results are doubtful; see the notes after them.", "structure": {"cell": {"a": 6.278, "b": 11.265, "c": 6.545, "beta": 106.82}, "sites": [["K", "2a", 0, 0, 0], ["K", "4g", 0, 0.3454, 0], ["Cd", "2d", 0, 0.5, 0.5], ["Ac", "4h", 0, 0.1657, 0.5], ["O", "4i", 0.2461, 0, 0.6951], ["O", "8j", 0.2375, 0.3356, 0.7079]], "relaxed_in": "r²SCAN", "before_relaxation": {"source": "a calculated one from the Alexandria database", "space_group": "C2/m", "cell": {"a": 6.321, "b": 11.402, "c": 6.631, "beta": 106.62}, "sites": [["K", "2a", 0, 0, 0], ["K", "4g", 0, 0.3443, 0], ["Cd", "2d", 0, 0.5, 0.5], ["Ac", "4h", 0, 0.1652, 0.5], ["O", "4i", 0.2434, 0, 0.6933], ["O", "8j", 0.2403, 0.3324, 0.7075]]}}, "values": {"formation_energy_eV_per_atom": -2.171, "energy_above_hull_meV_per_atom": 86, "cohesive_energy_eV_per_atom": 4.48, "band_gap_eV": 0.0, "states_at_fermi_level_per_eV_per_atom": 0.37, "unenhanced_sommerfeld_coefficient_mJ_per_K2_per_mol_of_atoms": 0.88, "density_g_per_cm3": 5.85, "volume_Å3_per_atom": 18.46, "magnetic_order": "ferromagnetic", "kind_of_order_is_decided_in_this_method": false, "net_moment_μB_per_formula_unit": 1.0, "formation_energy_with_spin_orbit_eV_per_atom": -2.181, "band_gap_with_spin_orbit_eV": 0.0, "states_at_fermi_level_with_spin_orbit_per_eV_per_atom": 0.31, "dimensions_of_bonding": 3, "is_polar": false, "nearest_neighbours_Å": {"Cd–O": 2.31, "Ac–O": 2.42, "K–O": 2.75}, "neighbours": {"K1": "6 O (4 at 2.82 and 2 at 2.86 Å) [KO₆ octahedron, angles 82 to 98°]", "K2": "6 O (2 at 2.75, 2 at 2.78 and 2 at 2.95 Å) [KO₆ octahedron, angles 81 to 102°]", "Cd": "6 O (2 at 2.31 and 4 at 2.52 Å) [CdO₆ octahedron, angles 84 to 96°]", "Ac": "6 O (2 at 2.42, 2 at 2.52 and 2 at 2.56 Å) [AcO₆ octahedron, angles 82 to 97°]", "O1": "1 Cd at 2.31 Å, 2 Ac at 2.52 Å and 3 K (2 at 2.78 and 1 at 2.86 Å)", "O2": "2 Ac at 2.42 and 2.56 Å, 1 Cd at 2.52 Å and 3 K (1 at 2.75, 1 at 2.82 and 1 at 2.95 Å)"}, "shortest_distances_of_other_pairs_Å": {"K–K": 3.48, "Cd–Ac": 3.65, "Ac–Ac": 3.67, "K–Cd": 3.71, "K–Ac": 3.77}, "lowest_mixture_of_other_formulas": [{"formula": "KAcO2", "space_group": "R-3m", "share_of_atoms": 0.667, "formation_energy_eV_per_atom": -2.775, "structure_is_by_analogy": true}, {"formula": "CdO", "space_group": "Fm-3m", "share_of_atoms": 0.167, "formation_energy_eV_per_atom": -1.257, "structure_is_from": "the Materials Project"}, {"formula": "K2O2", "space_group": "Cmce", "share_of_atoms": 0.167, "formation_energy_eV_per_atom": -1.18, "structure_is_from": "the Materials Project"}], "energy_above_that_mixture_meV_per_atom": 86}, "notes_on_the_results": {"notes": ["Through its 6 O, Cd shares edges with 6 Ac. Through its 6 O, Ac shares edges with 3 Cd and 3 Ac. That count leaves out K.", "The magnetic order is undecided, since the lowest states are too close to rank with confidence.", "Its Fermi level lies about 0.2 eV below a gap of about 2.8 eV, with 1 hole between them for every 12 atoms. The crystal's carriers and moments are those of holes in its anions' p bands. A functional without exact exchange spreads such holes too far, and so can a hybrid on the same symmetric structure. A real crystal would probably trap them, on single anions or in bonds between two, and not be a magnetic metal."]}, "run_times": {"relaxation_and_ground_state": ["The learned potential PET-MAD, first guess at the structure, which DFT may not use (12 atoms): 12 s on 4 vCPUs (Intel Xeon).", "Our DFT code, r²SCAN single point, 7 runs (12 atoms): from 18 s (100 k-points, light settings) to 2.6 min (100 k-points, spin-polarised, light settings) on 4 vCPUs (Intel Xeon), summing to 7.4 min.", "Our DFT code, r²SCAN single point, 17 runs (spin-polarised): from 17 s (24 atoms, 48 k-points, light settings) to 2.0 min (12 atoms, 8×8×8 k-mesh) on 16 vCPUs (Intel Xeon), summing to 14 min.", "Our DFT code, r²SCAN relaxation (12 atoms, 192 k-points, spin-polarised, 9 steps): 4.8 min on 16 vCPUs (Intel Xeon).", "Our DFT code, r²SCAN single point with band energies, 2 runs (12 atoms, 8×8×8 k-mesh, spin-polarised): 1.7 min (bands at 20 k-points) and 2.2 min (bands at 306 k-points) on 16 vCPUs (Intel Xeon).", "Our DFT code, r²SCAN single point with density of states (12 atoms, 100 k-points, 800-point k-mesh for the density of states, spin-polarised): 58 s on 16 vCPUs (Intel Xeon).", "Our DFT code, r²SCAN+SOC single point with density of states (12 atoms, 100 k-points, 800-point k-mesh for the density of states): 5.6 min on 16 vCPUs (Intel Xeon).", "Together these used 8.2 vCPU-hours."]}}